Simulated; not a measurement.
{"formula": "Ag3Sn", "space_group": "I4/mmm", "property": "surface energy and work function", "of": {"face": "(0 0 1)", "termination": "half a plane of AgSn, with 2 Ag at 2.10 Å beneath it as cut"}, "method": {"name": "r²SCAN on a slab", "program": "dft", "known_error": "In our r²SCAN tests, work functions were 0.2 eV too low on average and up to 0.7 (37 faces of 16 crystals), and five elements' mean surface energies within 21% of measurement; compounds' are untested."}, "notes": ["The surface stress is rough: in our test on one face of a metal, it went from 0.8 to 1.9 N/m with the mesh and the thickness.", "The cut leaves half of one plane on each side, and a face that ends in a whole plane can have very different values.", "The cut breaks 33.4 Ag–Sn (2.98 to 3.00 Å) and 22.3 Ag–Ag (2.98 Å) bonds per nm², for the two new faces together.", "The slab is bare and stoichiometric. A learned potential (PET-OMat) chose its cut and starting positions, from which r²SCAN relaxed it. A reconstruction may have been missed, and no other thickness was tried.", "The values leave out spin–orbit coupling.", "The remaining notes are on the crystal's structure and ground state.", "r²SCAN puts grey tin, the reference for Sn, about 0.1 eV per atom too far below white tin, the metal (against the real difference in Mehl et al., arXiv:2010.07168). So a metal's formation energy can be about 0.1 eV too high for each Sn atom, as our fit to measured intermetallics also finds, with a wide scatter. That changes its energy above the hull only where elemental Sn is a competing phase."], "caution": "The crystal's structure or ground state is in some doubt; see the notes after the results.", "structure": {"cell": {"a": 4.24, "c": 8.396}, "sites": [["Ag", "2a", 0, 0, 0], ["Ag", "4d", 0, 0.5, 0.25], ["Sn", "2b", 0, 0, 0.5]], "relaxed_in": "r²SCAN", "starting_structure": "a calculated one from the Alexandria database", "slab": {"atoms": 32, "thickness_A": 16.8, "surface_cell": {"a": 6.0, "b": 6.0, "gamma": 90.0}}}, "values": {"surface_energy_J_per_m2": 0.89, "work_function_eV": 4.29, "tensile_surface_stress_averaged_over_directions_N_per_m": 0.5, "outer_atoms_move_out_from_slab_middle_A": {"Sn": -0.34, "Ag": -0.35}}, "ground_state": {"method": "r²SCAN", "program": "dft", "energy_above_hull_meV_per_atom": 42, "magnetic_order": "none"}, "notes_on_the_results": {"notes": ["Another cut of this face gives 0.85 J/m², as the mean of its two sides.", "The remaining notes are on the crystal's structure and ground state.", "Another structure of this formula, one built by analogy in space group Cmcm, lies 23 meV per atom below the crystal.", "Another structure of this formula, a measured one (COD 9011118) in space group Pmmn, lies 21 meV per atom below the crystal."]}, "run_times": {"this_property": ["The learned potential PET-OMat, first guess at the structure, which DFT may not use (4 atoms): 15 s on 4 vCPUs (Intel Xeon).", "The learned potential PET-OMat, screening and relaxations of candidate slabs, 3 runs (at most 112 atoms): from 24 s (1 face) to 1.8 min (13 faces) on 16 vCPUs, summing to 2.7 min.", "r²SCAN relaxation in a fixed cell, 6 runs (cell with vacuum): from 22 s (16 atoms, 81 k-points, 4 steps) to 2.8 min (32 atoms, 35 k-points, 4 steps) on 16 vCPUs, summing to 5.8 min.", "r²SCAN single point, 7 runs: from 25 s (16 atoms, 169 k-points, cell with vacuum) to 2.0 min (24 atoms, 110 k-points, cell with vacuum) on 16 vCPUs, summing to 6.9 min.", "r²SCAN single point, 4 runs: from 52 s (4 atoms, 2,704 k-points) to 1.7 min (16 atoms, 169 k-points, cell with vacuum) on 4 vCPUs (Intel Xeon), summing to 5.5 min.", "Together these used 4.5 vCPU-hours.", "These runs were for 6 cuts of its faces together."]}}